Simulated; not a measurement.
{"formula": "Mo2SbO8", "space_group": "P-3m1", "property": "a calculation that gave no result", "of": {"calculation": "magnetocrystalline anisotropy", "settings": {"functional": "r2SCAN", "self-consistent": false}}, "method": {"name": "magnetocrystalline anisotropy, for the crystal as relaxed in r²SCAN+U+rVV10 (U = 2.7 eV on Mo)", "program": "dft"}, "notes": ["The remaining notes are on the crystal's structure and ground state.", "r²SCAN+U+rVV10 can choose the wrong magnetic order, or give one to a crystal that really has none."], "caution": "The crystal's structure or ground state is in some doubt; see the notes after the results.", "structure": {"cell": {"a": 5.858, "c": 5.744}, "sites": [["Mo", "2d", "1/3", "2/3", 0.3045], ["Sb", "1a", 0, 0, 0], ["O", "2d", "1/3", "2/3", 0.6], ["O", "6i", 0.1652, 0.8348, 0.2061]], "relaxed_in": "r²SCAN+U+rVV10 (U = 2.7 eV on Mo)", "starting_structure": "a calculated one from the Alexandria database"}, "ground_state": {"method": "r²SCAN+U+rVV10", "program": "dft", "energy_above_hull_meV_per_atom": 161, "magnetic_order": "ferromagnetic", "kind_of_order_is_decided_in_this_method": false}, "notes_on_the_results": {"notes": ["The anisotropy is not settled, since the spins' response to spin–orbit coupling could not be solved.", "The remaining notes are on the crystal's structure and ground state.", "The magnetic order is undecided, since the lowest states are too close to rank with confidence.", "The crystal comes out as a metal with its U, which suits insulators: a U favours moments, and an order of charges or orbitals that would open a gap can be missed."]}, "run_times": {"this_calculation": ["r²SCAN single point with force-theorem magnetic anisotropy, stopped by an error (11 atoms, 336 k-points, spin-polarised): 16 s on 16 vCPUs (AMD EPYC)."]}}